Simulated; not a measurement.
{"formula": "AgCu2NbSe4", "space_group": "P-42m", "property": "infrared spectrum", "method": {"name": "r²SCAN+rVV10, from the harmonic vibrations at Γ and the Born charges, with the response to a field in r²SCAN", "program": "dft", "known_error": "In our tests of r²SCAN on 200 measured infrared and Raman lines of 41 crystals, half of the frequencies were within 1.6% and nine in ten within 7%, soft ones worst, but no intensity was compared with a measurement."}, "notes": ["By symmetry, the optical modes are 2A1 + B1, seen in Raman spectra alone; 4B2 + 6E, seen in both Raman and infrared spectra; and 2A2, seen in neither.", "Only a few kinds of bond are examined in naming a mode's motion, so it may also stretch others.", "The lines are at their harmonic, transverse frequencies. Stability away from Γ wasn't calculated. Intensities are areas, averaged over directions and for a mole of the formula as it's written. A relative one has the largest as 100, and is null where symmetry forbids the line. Brackets give the direction of the field that is absorbed. Only the main shares of the kinetic energy are given.", "The remaining notes are on the crystal's structure and ground state.", "r²SCAN+rVV10 puts Cu's and Ag's filled d levels too high, so such a compound's gap is typically 0.6 to 1.1 eV too narrow, and can close."], "values": {"infrared_active_lines": 10, "strongest_line_cm-1": 308, "its_intensity_km_per_mol": 163, "total_intensity_km_per_mol": 243, "highest_polar_longitudinal_frequency_cm-1": 313, "lines": [{"frequency_cm-1": 54, "symmetry": "E (⊥ c)", "relative_intensity": 0, "raman_active": true, "kinetic_energy": "Ag 51%, Se 29%, Cu 19%"}, {"frequency_cm-1": 73, "symmetry": "A2", "relative_intensity": null, "raman_active": false, "kinetic_energy": "Cu 59%, Se 41%"}, {"frequency_cm-1": 117, "symmetry": "B2 (∥ c)", "relative_intensity": 4, "raman_active": true, "kinetic_energy": "Ag 60%, Se 28%"}, {"frequency_cm-1": 126, "symmetry": "E (⊥ c)", "relative_intensity": 0, "raman_active": true, "kinetic_energy": "Cu 37%, Ag 25%, Se 23%"}, {"frequency_cm-1": 140, "symmetry": "B2 (∥ c)", "relative_intensity": 0, "raman_active": true, "kinetic_energy": "Cu 39%, Nb 28%, Se 27%"}, {"frequency_cm-1": 141, "symmetry": "E (⊥ c)", "relative_intensity": 5, "raman_active": true, "kinetic_energy": "Se 66%, Cu 24%"}, {"frequency_cm-1": 174, "symmetry": "A1", "relative_intensity": null, "raman_active": true, "kinetic_energy": "Se 100%"}, {"frequency_cm-1": 174, "symmetry": "E (⊥ c)", "relative_intensity": 0, "raman_active": true, "kinetic_energy": "Se 53%, Cu 39%", "motion": "stretches Cu–Se"}, {"frequency_cm-1": 176, "symmetry": "B1", "relative_intensity": null, "raman_active": true, "kinetic_energy": "Se 100%", "motion": "stretches Cu–Se"}, {"frequency_cm-1": 185, "symmetry": "B2 (∥ c)", "relative_intensity": 0, "raman_active": true, "kinetic_energy": "Se 54%, Cu 30%, Ag 16%", "motion": "stretches Cu–Se"}, {"frequency_cm-1": 186, "symmetry": "A2", "relative_intensity": null, "raman_active": false, "kinetic_energy": "Se 59%, Cu 41%", "motion": "stretches Cu–Se"}, {"frequency_cm-1": 197, "symmetry": "E (⊥ c)", "relative_intensity": 3, "raman_active": true, "kinetic_energy": "Cu 56%, Se 44%", "motion": "stretches Cu–Se"}, {"frequency_cm-1": 235, "symmetry": "A1", "relative_intensity": null, "raman_active": true, "kinetic_energy": "Se 100%", "motion": "stretches Nb–Se"}, {"frequency_cm-1": 300, "symmetry": "B2 (∥ c)", "relative_intensity": 34, "raman_active": true, "kinetic_energy": "Nb 53%, Se 42%", "motion": "stretches Nb–Se"}, {"frequency_cm-1": 308, "symmetry": "E (⊥ c)", "relative_intensity": 100, "raman_active": true, "kinetic_energy": "Nb 57%, Se 36%", "motion": "stretches Nb–Se"}]}, "structure": {"cell": {"a": 5.649, "c": 6.034}, "sites": [["Ag", "1a", 0, 0, 0], ["Cu", "2f", 0.5, 0, 0.5], ["Nb", "1c", 0, 0, 0.5], ["Se", "4n", 0.2566, 0.2566, 0.274]], "relaxed_in": "r²SCAN+rVV10", "starting_structure": "a calculated one, made by putting other elements into a structure from the Materials Project or the Crystallography Open Database and relaxing it with the learned potential PET-OMat"}, "ground_state": {"method": "r²SCAN+rVV10", "program": "dft", "energy_above_hull_meV_per_atom": 0, "magnetic_order": "none"}, "notes_on_the_results": {"notes": ["The Born charges, as means over directions and each element's atoms, are 0.50 for Ag, 0.23 for Cu, 1.68 for Nb and −0.66 for Se. A line's dipole needn't follow from the mean Born charges, since their principal values run from −1.65 to −0.15 for Se."]}, "run_times": {"this_property": ["r²SCAN+rVV10 finite-difference Γ-point phonons with their ground state (8 atoms, 5×5×5 k-mesh): 37 s on 16 vCPUs (AMD EPYC).", "r²SCAN DFPT permittivity and Born charges with their ground state (8 atoms, 5×5×5 k-mesh, further k-points of its own for the field's response): 19 s on 16 vCPUs (AMD EPYC).", "Together these used 15 vCPU-minutes."]}}